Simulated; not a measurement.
{"formula": "V4GaC2Sb", "space_group": "P-6m2", "property": "electric field gradients and quadrupole couplings", "method": {"name": "r²SCAN", "program": "dft", "known_error": "In our tests on 74 crystals, none a known magnet or with a U, 83 quadrupole couplings lay typically 10% from the measured ones, but small ones can be far off, and in four salts with nearly degenerate d orbitals Fe's Mössbauer splittings were mostly 1.6 to 3 times too large."}, "notes": ["The gradients are for atoms at rest. Vzz is the tensor's principal value of largest size. A coupling is the size of eQVzz/h, for the isotope's tabulated quadrupole moment Q (Stone, IAEA, INDC(NDS)-0833, 2021). A site's number counts its element's sites in the structure's order.", "Spin–orbit coupling is left out, which can move the gradients at and beside Sb. In our tests it moved some heavy elements' by next to nothing, and Bi's in Bi₂Se₃ by over half.", "The gradients are those of the magnetic state, whose order, uneven filling of the orbitals or slight distortion can give a site a gradient or an asymmetry that the structure's symmetry forbids. Where it makes a site's atoms differ, the largest is given. An NQR line leaves out the hyperfine field of that order, which would split it.", "The remaining notes are on the crystal's structure and ground state.", "r²SCAN can give a metal moments that are too large, or that the real one lacks, and can choose the wrong order."], "caution": "Some of these results are doubtful; see the notes after them.", "values": {"sites": {"V1": {"Vzz_1e21_V_per_m2": -0.21, "asymmetry": 0.0, "isotope": "51V", "quadrupole_coupling_size_MHz": 0.264, "highest_NQR_line_MHz": 0.057}, "V2": {"Vzz_1e21_V_per_m2": 0.22, "asymmetry": 0.0, "isotope": "51V", "quadrupole_coupling_size_MHz": 0.273, "highest_NQR_line_MHz": 0.058}, "Ga": {"Vzz_1e21_V_per_m2": -13.5, "asymmetry": 0.0, "isotope": "69Ga", "quadrupole_coupling_size_MHz": 55.7, "highest_NQR_line_MHz": 27.9}, "C": {"Vzz_1e21_V_per_m2": 0.17, "asymmetry": 0.0}, "Sb": {"Vzz_1e21_V_per_m2": -25.0, "asymmetry": 0.0, "Vzz_axis": "along c", "isotope": "121Sb", "quadrupole_coupling_size_MHz": 328, "highest_NQR_line_MHz": 98.4}}}, "structure": {"cell": {"a": 3.06, "c": 12.552}, "sites": [["V", "2g", 0, 0, 0.3262], ["V", "2h", "1/3", "2/3", 0.1627], ["Ga", "1a", 0, 0, 0], ["C", "2i", "2/3", "1/3", 0.2446], ["Sb", "1d", "1/3", "2/3", 0.5]], "relaxed_in": "r²SCAN", "starting_structure": "a calculated one from the Open Quantum Materials Database"}, "ground_state": {"method": "r²SCAN", "program": "dft", "energy_above_hull_meV_per_atom": 107, "magnetic_order": "ferromagnetic", "kind_of_order_is_decided_in_this_method": false}, "notes_on_the_results": {"notes": ["By Löwdin's projections, Sb's p orbital along the axis of Vzz holds 1.37 electrons, and the two across it 1.07 each on average. These counts move charge from anions to cations, so they compare only between sites with like neighbours, and to about 0.03 electron. In our tests such counts followed large changes of a gradient, but not always those of about 10%.", "At V1, V2, Ga and C, a coarser mesh of k-points may change the gradient by up to a quarter, or by 0.04 × 10²¹ V/m² where it is small.", "The remaining notes are on the crystal's structure and ground state.", "The magnetic order is undecided, since the lowest states are too close to rank with confidence."]}, "run_times": {"this_property": ["r²SCAN single point with electric field gradients, 2 runs (8 atoms, spin-polarised): 35 s (2,205 k-points) and 86 s (5,103 k-points) on 16 vCPUs (AMD EPYC).", "r²SCAN single point (8 atoms, 1,024 k-points, spin-polarised): 1.8 min on 4 vCPUs (AMD EPYC).", "Together these used 40 vCPU-minutes."]}}